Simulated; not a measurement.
{"formula": "LuBiO3", "space_group": "Pnma", "property": "point defect", "of": {"defect": "interstitial Bi"}, "method": {"name": "DD-RSH-CAM supercell at one k-point, with the atoms held where r²SCAN left them after a search in PBEsol, and corrected for its size", "program": "VASP 6.6.1, with our DFT code for the band gap and the permittivities, and pydefect 0.10.1 for the correction"}, "notes": ["Charges from +5 to −3 were calculated, in a supercell of 80 atoms whose images lie 11.4 Å apart. There, at one mean-value k-point, away from Γ, VASP relaxed 30 defect structures with PBEsol, and then, with r²SCAN, the best at each charge that the defect held. A relaxation stops, often at its first step in the second functional, once it is predicted to gain under 4 meV more in the first or 8 meV in the second, and that gain is counted. One that runs out of steps may have up to 50 meV left. The size correction (after Kumagai and Oba) uses a static permittivity of 25 to 45 by axis.", "Each charge's spin was chosen at a k-point that splits degenerate levels, and in PBEsol unless another came close there, so a higher one may be the true one. Only its likeliest places were calculated, so a lower one may have been missed. Only the nearest neighbours are listed, so longer bonds may be left out.", "The remaining notes are on the crystal's structure and ground state.", "With spin–orbit coupling a gap in r²SCAN is usually too narrow, so it needn't be nearer the real one than the gap without."], "caution": "Some of these results are doubtful; see the notes after them.", "values": {"host_band_gap_eV": 4.5, "stable_charges": [5, 3, 2, 1, -1, -3], "transition_levels": [{"charges": "+5/+3", "above_valence_band_eV": 0.91, "below_conduction_band_eV": 3.58}, {"charges": "+3/+2", "above_valence_band_eV": 1.94, "below_conduction_band_eV": 2.55}, {"charges": "+2/+1", "above_valence_band_eV": 2.08, "below_conduction_band_eV": 2.41}, {"charges": "+1/-1", "above_valence_band_eV": 2.77, "below_conduction_band_eV": 1.72}, {"charges": "-1/-3", "above_valence_band_eV": 3.0, "below_conduction_band_eV": 1.5}]}, "structure": {"cell": {"a": 6.122, "b": 8.282, "c": 5.683}, "sites": [["Lu", "4a", 0, 0, 0], ["Bi", "4c", 0.0333, 0.25, 0.4878], ["O", "4c", 0.4538, 0.25, 0.639], ["O", "8d", 0.1828, 0.5635, 0.669]], "relaxed_in": "r²SCAN", "starting_structure": "a calculated one from the Open Quantum Materials Database"}, "ground_state": {"method": "r²SCAN", "program": "our DFT code", "energy_above_hull_meV_per_atom": 36, "magnetic_order": "none"}, "notes_on_the_results": {"notes": ["VASP then ran DD-RSH-CAM on nine of the defect's structures and on the perfect cell, with the atoms held. Those are the states that were stable in r²SCAN or might become so, and the hybrid hasn't tested any other charge. The valence-band top is the perfect cell's highest level, moved by r²SCAN's step from its k-point to the true top, and the gap of 4.5 eV is DD-RSH-CAM's by our DFT code. These values leave out spin–orbit coupling, which narrows the ground state's gap by 0.46 eV. DD-RSH-CAM's share of exact exchange falls from 100% at short range to 19% at long range, which is the inverse of the crystal's electronic permittivity, and is half way between at 0.3 Å.", "As the Fermi level rises through the gap, the defect's charge goes from +5 to +3, then +2, then +1, then −1, then −3. (+5/+3) lies 0.91 eV above the valence-band top and 3.58 eV below the conduction-band bottom. It takes more than one electron at once (negative U), and there the charge +4 lies 0.12 eV higher. (+3/+2) lies 1.94 eV above the valence-band top and 2.55 eV below the conduction-band bottom. (+2/+1) lies 2.08 eV above the valence-band top and 2.41 eV below the conduction-band bottom. (+1/−1) lies 2.77 eV above the valence-band top and 1.72 eV below the conduction-band bottom. It takes more than one electron at once (negative U), and there the charge 0 lies 0.35 eV higher. (−1/−3) lies 3.00 eV above the valence-band top and 1.50 eV below the conduction-band bottom. It takes more than one electron at once (negative U), and there the charge −2 lies 0.11 eV higher.", "Counting from the valence-band top, the study from r²SCAN's energies, in HSE06's gap of 4.0 eV, has (+5/+3) at 0.43 eV; (+3/+1) at 1.81 eV; (+1/−1) at 2.41 eV; (−1/−3) at 2.70 eV. That puts (+5/+3) 3.53 eV, (+3/+1) 2.15 eV, (+1/−1) 1.55 eV and (−1/−3) 1.26 eV below HSE06's conduction-band bottom.", "At a charge of +3, it has 5 O at 2.24 to 2.68 Å, and one Bi atom has moved 1.1 Å away from it. At a charge of +2, with one unpaired electron and 53% of the atoms' spin on two Bi, it has 5 O at 2.24 to 2.45 Å, and one Bi atom has moved 1.5 Å away from it. At a charge of +1, it has 3 O at 2.16 to 2.42 Å, and one Bi atom has moved 1.3 Å away from it. At a charge of +5, it has 5 O at 2.06 to 2.19 Å, and one Bi atom has moved 1.1 Å away from it. At a charge of −1, it has 2 O at 2.29 to 2.37 Å and 1 Bi at 2.77 Å, and one O atom has moved 1.2 Å away from it.", "At a charge of +4, DD-RSH-CAM leaves a force of 1.3 eV/Å, net of any in the perfect cell, on an atom of a localised state that misses being stable by 0.12 eV, so that state might gain up to some tenths of an eV by relaxing.", "At a charge of +5 the correction for the cell's size is 2.7 eV. It takes the charge as a point, and hasn't been tested here at so high a charge, so what rests on that state is less sure than usual.", "The charge +2 is stable by only 0.07 eV, which is within this method's error, so it may not be stable at all. In our tests on nine oxides of Zn, Cd or main-group metals, DD-RSH-CAM's gap was always wider than the measured one, by 0.7 eV on average. So this gap may be too wide, and levels may lie nearer one edge or both than is given.", "Another form of this crystal is 5 meV per atom lower, so this one may be unstable to a distortion that this supercell can't hold.", "The remaining notes are on the crystal's structure and ground state.", "Without spin–orbit coupling, a wide gap in r²SCAN of an oxide of Bi is typically within about 10% of the measured edge of absorption."], "on_the_method": {"known_error": "This sort of defect wasn't checked systematically, but donors' levels deeper than 0.1 eV were 0.4 eV from measured ones on average, and anion vacancies' 0.2 eV."}}, "run_times": {"this_property": ["Our DFT code, r²SCAN DFPT permittivity and Born charges with their ground state (20 atoms, 36 k-points, further k-points of its own for the field's response): 23 s on 16 vCPUs (AMD EPYC).", "Our DFT code, RPA@r²SCAN dielectric matrix at one q-point with its ground state (20 atoms, 2 k-points, 1,202 empty bands, 150 eV screening cutoff): 35 s on 16 vCPUs (AMD EPYC).", "Our DFT code, DD-RSH-CAM single point (20 atoms, 24 k-points): 99 s on 16 vCPUs (AMD EPYC).", "Our DFT code, DD-RSH-CAM's screened stand-in single point with band energies (20 atoms, 24 k-points, bands at 3 k-points): 2.2 min on 16 vCPUs (AMD EPYC).", "Our DFT code, r²SCAN single point (20 atoms, 36 k-points): 10 s on 4 vCPUs (AMD EPYC).", "Our DFT code, HSE06 single point with band energies (20 atoms, 24 k-points, bands at 3 k-points): 95 s on 16 vCPUs (AMD EPYC).", "Our DFT code, r²SCAN single point with band energies (20 atoms, 64 k-points, bands at 4 k-points): 17 s on 4 vCPUs (AMD EPYC).", "Our DFT code, r²SCAN DFPT Γ-point phonons, permittivity and Born charges with their ground state (20 atoms, 36 k-points, further k-points of its own for the field's response): 74 s on 16 vCPUs (AMD EPYC).", "pydefect, finite-size charge corrections, 45 runs: 2 to 4 s each on 4 vCPUs, summing to 1.9 min.", "Its runs, timed or not, include those on the perfect crystal, and the semilocal search for the defect's structures."]}}